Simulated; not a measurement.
{"formula": "C24H16Cl2Cu2N2O2", "space_group": "P-1", "property": "band gap", "method": {"name": "HSE06, without phonons or spin–orbit coupling, but for the values that name the coupling", "program": "dft", "known_error": "In our tests on 80 compounds of Cu or Ag, HSE06 missed the measured gap by 0.35 eV on average, and was usually too narrow."}, "notes": ["Coordinates of k are in the reciprocal axes of the conventional cell.", "The remaining notes are on the crystal's structure and ground state.", "r²SCAN binds monovalent Cu in halides too weakly against divalent Cu and the metal, by 0.3 to 0.5 eV for each Cu atom in our tests against measurement. So it makes the real CuCl, CuBr and CuI unstable, and halides with less Cu too stable."], "structure": {"cell": {"a": 3.651, "b": 11.384, "c": 11.663, "alpha": 88.76, "beta": 80.56, "gamma": 86.59}, "sites": [["N", "2i", 0.044, 0.2911, 0.1251], ["H", "2i", 0.1104, 0.4172, 0.6368], ["H", "2i", 0.1476, 0.9464, 0.1917], ["H", "2i", 0.1794, 0.238, 0.7538], ["H", "2i", 0.1954, 0.9359, 0.5452], ["H", "2i", 0.2623, 0.573, 0.7688], ["H", "2i", 0.39, 0.4231, 0.4286], ["H", "2i", 0.4747, 0.7916, 0.0653], ["H", "2i", 0.4798, 0.9413, 0.3386], ["Cu", "2i", 0.1553, 0.3894, 0.9884], ["C", "2i", 0.1161, 0.1787, 0.147], ["C", "2i", 0.1613, 0.6639, 0.7739], ["C", "2i", 0.2073, 0.7512, 0.6922], ["C", "2i", 0.2662, 0.3406, 0.5965], ["C", "2i", 0.3055, 0.9701, 0.1084], ["C", "2i", 0.3026, 0.2385, 0.6627], ["C", "2i", 0.3131, 0.0887, 0.0727], ["C", "2i", 0.3482, 0.8587, 0.5055], ["C", "2i", 0.381, 0.7562, 0.5721], ["C", "2i", 0.4218, 0.3436, 0.48], ["C", "2i", 0.4894, 0.8829, 0.037], ["C", "2i", 0.5066, 0.861, 0.389], ["O", "2i", 0.0308, 0.8517, 0.7427], ["Cl", "2i", 0.2892, 0.5774, 0.1262]], "relaxed_in": "r²SCAN+rVV10", "starting_structure": "a measured one from the Crystallography Open Database"}, "values": {"band_gap_eV": 1.97, "gap_type": "indirect", "valence_top_at": "zone-boundary point k = (0, 0.5, 0.5)", "conduction_bottom_at": "zone-boundary point k = (0.5, 0, 0.5)", "least_direct_gap_eV": 2.23, "least_direct_gap_at": "zone-boundary point k = (0, 0.5, 0)", "band_gap_with_spin_orbit_eV": 1.95}, "ground_state": {"method": "r²SCAN+rVV10", "program": "dft", "energy_above_hull_meV_per_atom": 236, "band_gap_eV": 0.94, "magnetic_order": "none"}, "notes_on_the_results": {"notes": ["The gap with spin–orbit coupling is HSE06's, less the 0.02 eV that the coupling takes from the gap in r²SCAN on this structure."]}, "run_times": {"this_property": ["HSE06 single point with band energies (48 atoms, 28 k-points, bands at 8 k-points): 49 s on 32 vCPUs (AMD EPYC).", "r²SCAN single point, 2 runs (48 atoms): 8 s (20 k-points) and 17 s (90 k-points) on 16 vCPUs (AMD EPYC).", "r²SCAN single point with band energies, 2 runs (48 atoms, 56 k-points): 24 s (bands at 45 k-points) and 33 s (bands at 180 k-points) on 16 vCPUs (AMD EPYC).", "r²SCAN+SOC single point with band energies (48 atoms, 40 k-points, with a search for the band edges over many further k-points): 41 s on 16 vCPUs (AMD EPYC).", "Together these used 59 vCPU-minutes.", "Of these, the runs added for a study of the band edges with spin–orbit coupling (methods run: r²SCAN, r²SCAN+SOC) used 33 vCPU-minutes.", "A calculation may also rest on runs that weren't added for it."]}}